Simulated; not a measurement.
{"material": "amorphous B₆₀Si₄₀ oxide", "nominal_atomic_percent": {"B": 22.22, "O": 62.96, "Si": 14.81}, "how_its_cells_were_made": "The learned potential PET-MAD-S 1.6 cooled 6 melts of about 99 atoms (starting temperature 4100 to 4500 K) at 110 to 120 K/ps, with its pressure corrected to DFT's, to 45% of their starting temperature, and then to 300 K in a few ps. VASP, in r²SCAN+rVV10 without spin, then relaxed each glass's atoms and volume at 0 K. Springs kept the hot anions from pairing. So fast a quench leaves more disorder than a real glass has, and the composition may really crystallise or unmix.", "cell": "Number 4 of 6. One cell's values scatter about the glass's.", "atoms_in_the_cell": {"B": 22, "O": 63, "Si": 15}, "structure": {"method": "A learned potential's quench, last relaxed in r²SCAN+rVV10 by our DFT code.", "cubic_cell_side_angstrom": 11.167, "positions_angstrom": {"B": [[1.94, 10.26, 3.08], [9.16, 8.26, 6.93], [10.7, 3.95, 0.76], [3.66, 1.86, 6.7], [10.28, 6.42, 1.29], [3.97, 7.38, 1.66], [6.54, 4.86, 7.09], [6.16, 10.27, 9.2], [2.63, 7.2, 10.84], [10.18, 1.62, 0.48], [10.82, 6.87, 5.82], [3.17, 10.69, 9.56], [5.81, 3.61, 11.09], [8.6, 6.17, 10.71], [2.46, 9.05, 7.51], [11.14, 4.48, 6.3], [3.43, 10.42, 0.91], [3.06, 6.76, 3.89], [5.88, 10.08, 0.31], [8.43, 1.75, 7.85], [0.63, 2.68, 10.24], [6.0, 1.92, 7.26]], "O": [[8.63, 2.83, 8.67], [7.43, 1.76, 1.95], [3.33, 3.03, 7.33], [7.0, 4.95, 8.35], [1.47, 2.65, 9.17], [9.44, 6.89, 0.32], [5.34, 4.76, 0.47], [1.76, 6.56, 3.54], [7.81, 8.06, 6.84], [8.15, 10.62, 3.02], [2.33, 7.69, 7.66], [7.11, 10.5, 0.69], [5.35, 5.46, 6.78], [6.39, 0.43, 9.54], [7.1, 3.54, 10.63], [5.65, 2.55, 8.44], [8.45, 5.35, 4.2], [2.85, 10.36, 10.84], [6.42, 3.8, 3.35], [0.82, 3.57, 6.82], [5.16, 7.33, 0.99], [6.73, 9.89, 5.26], [1.25, 9.09, 3.09], [9.71, 9.48, 7.16], [1.41, 7.09, 10.17], [6.67, 1.15, 4.31], [2.79, 9.87, 8.55], [2.66, 10.63, 2.0], [4.99, 1.56, 6.43], [7.23, 4.15, 6.13], [3.96, 7.32, 3.01], [3.64, 6.87, 9.92], [2.21, 9.55, 6.27], [5.01, 2.48, 10.94], [2.78, 7.51, 0.98], [3.86, 0.69, 9.29], [7.3, 1.56, 7.06], [9.99, 2.83, 1.13], [8.98, 0.05, 5.32], [1.89, 11.1, 4.14], [10.76, 7.33, 2.17], [0.25, 0.11, 6.25], [7.14, 5.94, 2.02], [9.44, 0.86, 7.78], [10.93, 7.73, 4.77], [9.05, 5.11, 9.96], [8.6, 2.79, 4.25], [0.38, 5.71, 5.9], [3.51, 6.39, 5.12], [2.2, 5.14, 8.39], [9.84, 4.09, 6.17], [4.79, 10.31, 1.1], [7.25, 6.48, 10.7], [6.23, 9.88, 7.9], [2.69, 1.0, 6.34], [5.25, 8.02, 6.26], [9.44, 0.52, 0.84], [6.04, 6.28, 4.39], [5.76, 9.47, 10.22], [0.46, 3.86, 10.92], [9.95, 7.14, 6.84], [10.53, 5.09, 1.47], [11.12, 1.54, 10.65]], "Si": [[1.76, 11.02, 5.75], [1.96, 3.6, 7.95], [6.5, 8.99, 6.58], [8.04, 0.27, 1.62], [6.2, 6.14, 0.71], [5.04, 6.54, 5.63], [7.61, 11.01, 4.51], [7.92, 4.09, 9.35], [6.98, 5.35, 3.49], [5.2, 1.55, 9.62], [2.37, 6.64, 8.88], [7.24, 2.39, 3.43], [0.59, 7.66, 3.37], [9.89, 10.99, 6.62], [8.58, 4.09, 5.22]]}}, "density": {"method": "The volume that VASP's r²SCAN+rVV10 gave after the learned potential's quench.", "known_error": "It was 4% from the measured density (root mean square) in 45 oxide glasses and dense films.", "g_per_cm3": 1.99}, "thermal_conductivity": {"method": "Calculated by the harmonic theory of Allen and Feldman, in r²SCAN+rVV10 without spin, by our plane-wave PAW DFT code. That relaxed the cell's atoms again at its volume, to 0.003 eV/Å, and found its force constants by perturbation theory, at 500 eV and Γ. They were interpolated to 4×4×4 wavevectors, with the long-ranged forces of the Born charges. A mode's diffusivity sums its couplings to the others by the heat flux, and we gave that sum's delta function a Gaussian's standard deviation of 1.9 meV, which is four spacings of the lower half of the modes. The modes have Bose–Einstein statistics, and the structure is frozen at every temperature. Anharmonicity, the long free paths of sound waves, any electrons' heat and a film's interfaces are left out.", "known_error": "It usually reads low, and it failed its check on films. For about 55 bulk oxide glasses at room temperature, it gave a median 0.8 of the measured value, and 0.65 to 1.1 for eight in ten. About a quarter of those were measured as diffusivities, which we multiplied by our own heat capacities. For 19 oxide and nitride films the median was 0.8 too, but that range was 0.5 to 1.6, and it predicted the changes between one laboratory's films no better than assuming none. In–Zn and In–Ga–Zn oxides read 0.45 to 0.75, and no oxide of Hf or Zr could be checked. Other temperatures are nearly unchecked, and the cold values can be much lower still, as Si₃N₄'s was at 100 K.", "cautions": ["Some of these results are doubtful; see the notes after them."], "at_300_k_w_per_m_k": 0.659, "along_x_y_and_z_at_300_k_w_per_m_k": [0.598, 0.624, 0.754], "by_temperature_w_per_m_k": {"100 K": 0.337, "150 K": 0.451, "200 K": 0.537, "250 K": 0.605, "300 K": 0.659, "400 K": 0.74, "500 K": 0.798, "600 K": 0.839}, "notes_on_the_results": {"cautions": ["In this cell, some interpolated modes away from Γ are imaginary, and are left out."]}}, "dielectric_response": {"method": "Perturbation theory in r²SCAN+rVV10 by our DFT code, on a shifted 2×2×2 mesh, with the ions' part from the harmonic modes at Γ. One soft mode can dominate that part in a cell.", "known_error": "These weren't themselves checked against measurements. In 356 oxide cells both constants were a median 2% above those of a method in VASP, whose static constant erred by about 25% against measured oxides. That one was 1.6 to 1.8 times too high for five of nine films with much La or Zr, and only 0.4 to 0.6 of the four highest measured constants, those of Nb₂O₅, SrTa₂O₆, LaLuO₃ and a bismuth borate.", "electronic_dielectric_constant": 2.12, "static_dielectric_constant": 3.5, "mean_born_charges_e": {"B": 2.21, "O": -1.54, "Si": 3.22}}, "run_times": ["r²SCAN+rVV10 relaxation, perturbation theory with a field and Allen–Feldman sums in our DFT code (100 atoms): 346 s on 16 vCPUs (AMD EPYC)."]}